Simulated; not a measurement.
{"formula": "In2GeI8", "space_group": "C2/m", "property": "effective masses", "method": {"name": "r²SCAN+rVV10 without spin–orbit coupling or phonons, as the bare bands' conductivity masses, averaged over each edge's carriers at 300 K", "program": "The DFT code and BoltzTraP2 26.3.1", "known_error": "In our tests against HSE06 with spin–orbit coupling, r²SCAN's mean masses were 8% off for the electrons of 12 semiconductors and 13% off for the holes of nine, which were mostly too light."}, "notes": ["A carrier's mass is the harmonic mean over directions.", "The distance to the next band is the least at one k-point, among the states within 0.1 eV of the edge.", "Spin–orbit coupling on its heavy atoms can change the masses markedly.", "Coordinates of k are in the reciprocal axes of the conventional cell.", "The remaining notes are on the crystal's structure and ground state.", "The gap of a halide in r²SCAN+rVV10 is typically 25 to 35% too narrow, by our tests."], "caution": "The crystal's structure or ground state is in some doubt; see the notes after the results.", "values": {"electron_mass_mₑ": 0.49, "electron_masses_by_direction_mₑ": {"normal to the bc plane": 0.31, "along b": 0.4, "along c": 2.8}, "electron_density_of_states_mass_mₑ": 0.67, "effective_density_of_conduction_states_at_300_K_per_cm3": 1.4e+19, "conduction_bottom_at": "Γ", "distance_to_the_next_conduction_band_eV": 0.37, "hole_mass_mₑ": 1.4, "hole_masses_by_direction_mₑ": {"along b": 1.2, "at 4° from [10−1]": 1.5, "at 29° from the normal to the ab plane": 1.7}, "hole_density_of_states_mass_mₑ": 1.9, "effective_density_of_valence_states_at_300_K_per_cm3": 6.8e+19, "valence_top_at": "near k = (1, 0.33, −0.46)", "distance_to_the_next_valence_band_eV": 0.3}, "structure": {"cell": {"a": 15.064, "b": 8.604, "c": 7.043, "beta": 91.36}, "sites": [["In", "4i", 0.1718, 0, 0.6088], ["Ge", "2a", 0, 0, 0], ["I", "4i", 0.1761, 0, 0.2193], ["I", "4i", 0.3415, 0, 0.7348], ["I", "8j", 0.0767, 0.2475, 0.7532]], "relaxed_in": "r²SCAN+rVV10", "starting_structure": "a calculated one from the Open Quantum Materials Database"}, "ground_state": {"method": "r²SCAN+rVV10", "program": "dft", "energy_above_hull_meV_per_atom": 30, "magnetic_order": "none"}, "notes_on_the_results": {"notes": ["The remaining notes are on the crystal's structure and ground state.", "The crystal's relaxation moved far from the starting structure."]}, "run_times": {"this_property": ["r²SCAN+rVV10 single point with band energies, 6 runs (11 atoms, 24 k-points): from 7 s (bands at 39 k-points) to 23 s (bands at 320 k-points) on 16 vCPUs (AMD EPYC), summing to 90 s.", "r²SCAN+rVV10 single point with band energies (11 atoms, 24 k-points, bands at 1 k-point): 16 s on 4 vCPUs (Intel Xeon).", "BoltzTraP2, band interpolation and Boltzmann transport (11 atoms, 6 bands, 669 irreducible k-points): 23 s on 4 vCPUs (AMD EPYC).", "Together these used 27 vCPU-minutes."]}}